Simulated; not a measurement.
{"formula": "Tl2SiS3", "space_group": "P-1", "property": "point defect", "of": {"defect": "Pb on Tl's site", "site": ["Tl", "2i", 0.3112, 0.2574, 0.6098]}, "method": {"name": "r²SCAN+rVV10 supercell at one k-point, searched from several starting structures in PBEsol, corrected for its size, and set against HSE06's band edges", "program": "VASP 6.6.1, with our DFT code for the band edges and the permittivity, and pydefect 0.10.1 for the correction"}, "notes": ["Charges from +1 to −1 were calculated, in a supercell of 48 atoms whose images lie 10.7 Å apart. There, at one mean-value k-point, away from Γ, VASP relaxed twelve defect structures with PBEsol, and then, with r²SCAN+rVV10, the best at each charge that the defect held. A relaxation stops, often at its first step in the second functional, once it is predicted to gain under 4 meV more in the first or 8 meV in the second, and that gain is counted. One that runs out of steps may have up to 50 meV left. The size correction (after Kumagai and Oba) uses a static permittivity of 12 to 22 by axis. Of two sites it is on the one that is lowest at a charge of +1, by 0.12 eV in PBEsol. Its other charges were started only there, and on another site its levels may differ.", "Spin–orbit coupling is left out, and could move a level in the 6p shell of Pb by half an eV or more, though hardly one in its 6s shell.", "The remaining notes are on the crystal's structure and ground state.", "The gap in r²SCAN+rVV10 is typically 20 to 30% too narrow, by our tests.", "With spin–orbit coupling a gap in r²SCAN+rVV10 is usually too narrow, so it needn't be nearer the real one than the gap without."], "caution": "Some of these results are doubtful; see the notes after them.", "structure": {"cell": {"a": 6.549, "b": 6.681, "c": 8.328, "alpha": 68.2, "beta": 90.86, "gamma": 68.52}, "sites": [["Tl", "2i", 0.0592, 0.1115, 0.1713], ["Tl", "2i", 0.3112, 0.2574, 0.6098], ["Si", "2i", 0.4538, 0.4318, 0.1789], ["S", "2i", 0.1277, 0.5076, 0.2269], ["S", "2i", 0.2996, 0.7474, 0.5977], ["S", "2i", 0.479, 0.7511, 0.9962]], "relaxed_in": "r²SCAN+rVV10", "starting_structure": "a calculated one from the Materials Project"}, "values": {"host_band_gap_eV": 2.64, "stable_charges": [1, 0, -1], "transition_levels": [{"charges": "+1/0", "above_valence_band_eV": 2.18, "below_conduction_band_eV": 0.46}, {"charges": "0/-1", "above_valence_band_eV": 2.32, "below_conduction_band_eV": 0.32}], "formation_energy_with_fermi_level_at_valence_band_top_eV": {"+1": -1.08, "0": 1.1, "-1": 3.42}, "formation_energy_with_fermi_level_in_mid_gap_eV": 0.24, "growth_for_these_energies": {"favours_the_defect": "most", "chemical_potentials_from_elements_at_0_K_eV": {"Pb": -0.28, "Tl": -0.23}, "in_equilibrium_with": ["elemental Si", "solid Tl₂Si₂S₅ from OQMD", "solid Tl₂PbSiS₄ from OQMD"]}, "unpaired_electrons": {"+1": 0, "0": 1, "-1": 0}, "capture_of_a_carrier": {"charge_before": 0, "captures": "hole", "zero_phonon_line_eV": 2.18, "relaxation_energy_eV": 0.49, "mean_phonon_energy_meV": 19, "huang_rhys_factor": 25.4, "classical_barrier_to_nonradiative_capture_eV": 1.47, "emission_peak_if_radiative_eV": 1.69, "emission_width_at_300_K_eV": 0.38}}, "ground_state": {"method": "r²SCAN+rVV10", "program": "our DFT code", "energy_above_hull_meV_per_atom": 0, "magnetic_order": "none"}, "notes_on_the_results": {"notes": ["Aligned by the mean electrostatic potential, HSE06's valence-band top lies 0.21 eV below r²SCAN+rVV10's, and its conduction-band bottom 0.18 eV above r²SCAN+rVV10's, whose gap is 2.25 eV with the supercell's settings. These values leave out spin–orbit coupling, which narrows the ground state's gap by 0.13 eV. Unless it is said below, a deep level stays put while those edges move, so its depth changes by that edge's shift.", "At a charge of +1, it has 7 S at 2.74 to 3.64 Å and 1 Si at 3.39 Å, where Tl had 7 S at 2.98 to 3.51 Å and 1 Si at 3.59 Å. At a charge of 0, with one unpaired electron and 49% of the atoms' spin on one Pb, it has 7 S at 2.84 to 3.53 Å and 1 Si at 3.64 Å, where Tl had 7 S at 2.98 to 3.51 Å and 1 Si at 3.59 Å. At a charge of −1, it has 6 S at 2.75 to 3.53 Å, where Tl had 7 S at 2.98 to 3.51 Å and 1 Si at 3.59 Å (of which 1 Si is now 3.81 Å away and 1 S is now 3.74 Å away), and lies 0.3 Å off the site.", "At a charge of 0 the defect can capture a hole from the valence-band top, which frees 2.18 eV. The atoms then move, by 6.7 amu^½ Å in mass-weighted distance, and give 0.49 eV to phonons, so the emission peaks at 1.69 eV. Of that relaxation, 0.17 eV is the correction for the cell's size, mostly for the ions' polarisation beyond it. The motion and its forces are only those within the cell. By the forces that set off that motion, the phonons' mean energy is 19 meV, and so the Huang–Rhys factor is 25. That makes the band 0.23 eV wide at half its height in the cold, and 0.38 eV at 300 K. The two states' parabolas cross 1.5 eV up, which is the classical barrier to capture without light. Any error in HSE06's gap passes into these energies. Stiff modes rule the phonons' mean energy, so the Huang–Rhys factor is a lower bound. In our tests in GaN, this method's emission peaks were 0.15 to 0.9 eV too low.", "With the Fermi level less than 1.08 eV above the valence-band top its energy is below zero, so it would form until it had pushed the Fermi level back.", "The charge 0 is stable by only 0.07 eV, which is within this method's error, so it may not be stable at all. Only the nearest neighbours are listed, so longer bonds may be left out. In such a compound of Tl, HSE06's gap may be too wide as well as too narrow, and the levels' depths err with it. The edges' error also passes into the formation energies of charged states, and of those with a shallow or localised carrier.", "The remaining notes are on the crystal's structure and ground state.", "Learned potentials relaxed some other structures of this formula and put them higher, and DFT didn't calculate them, so one may still be lower."], "on_the_method": {"known_error": "Twenty donors' levels were 0.15 eV from measured ones on average, but the seven deeper than 0.1 eV were 0.4 off and the worst 1.4; formation energies were 0.5 eV off for Schottky and Frenkel pairs, nearly all in halides, and a like calculation of neutral oxygen vacancies was 0.8 eV off."}}, "run_times": {"this_property": ["Our DFT code, r²SCAN single point (12 atoms, 36 k-points): 9 s on 4 vCPUs (AMD EPYC).", "Our DFT code, r²SCAN single point (12 atoms, 120 k-points): 8 s on 16 vCPUs (AMD EPYC).", "Our DFT code, r²SCAN single point with band energies, 2 runs (12 atoms, 36 k-points): 6 s (bands at 53 k-points) and 10 s (bands at 102 k-points) on 16 vCPUs (AMD EPYC).", "Our DFT code, r²SCAN single point with band energies, 2 runs (12 atoms, 36 k-points): 12 s (bands at 15 k-points) and 16 s (bands at 30 k-points) on 4 vCPUs (AMD EPYC).", "Our DFT code, HSE06 single point with band energies (12 atoms, 36 k-points, bands at 4 k-points): 2.4 min on 16 vCPUs (AMD EPYC).", "Our DFT code, r²SCAN single point with band energies (12 atoms, 60 k-points, bands at 4 k-points): 11 s on 4 vCPUs (AMD EPYC).", "Our DFT code, r²SCAN DFPT Γ-point phonons, permittivity and Born charges with their ground state (12 atoms, 48 k-points, further k-points of its own for the field's response): 44 s on 16 vCPUs (AMD EPYC).", "Our DFT code, r²SCAN DFPT Γ-point phonons with their ground state (12 atoms, 210 k-points): 83 s on 16 vCPUs (AMD EPYC).", "pydefect, finite-size charge corrections, 13 runs: 2 to 3 s each on 4 vCPUs (AMD EPYC), summing to 34 s.", "Its runs, timed or not, include those on the perfect crystal, and any on an element, but not those behind its hull of competing phases."]}}